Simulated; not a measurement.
{"formula": "MgZrTi", "space_group": "Cmcm", "property": "magnetocrystalline anisotropy and orbital moments", "method": {"name": "r²SCAN with spin–orbit coupling, in the projected form, by second variation, summed by tetrahedra", "program": "dft", "known_error": "On 20 ferromagnetic metals in our tests, given their measured structures and orders, it had the measured easy direction for 16 and the anisotropy constant within a factor of two for 10, but another order can reverse its sign. r²SCAN has no unique form for spins that can tilt. On 60 random magnets with small cells, in the DFT code but with smearing, older PAW data and coarser k-meshes, the spin–orbit part in its multicollinear form, which we trust less, differed from the projected form's by a median of 21%, and had the other sign for 6. In the projected form, second variation came within 10% of self-consistent runs for 56 of the 58 of those that had both."}, "notes": ["The anisotropy is for 0 K, and includes the dipolar energy. We haven't tested the orbital moments against measurements."], "caution": "The crystal's structure or ground state is in some doubt; see the notes after the results.", "values": {"anisotropy_constant_MJ_per_m3": 0.018, "anisotropy_energy_meV_per_magnetic_atom": 0.007, "easy_axis": "[1 −0.02 0]", "hard_axis": "c", "direction_is_clear_of_the_k_point_error": true, "orbital_moments_μB": {"spins along [1 −0.02 0]": {"Ti": -0.012}, "spins along [140]": {"Ti": -0.019}}}, "structure": {"cell": {"a": 4.137, "b": 14.465, "c": 4.25}, "sites": [["Mg", "4c", 0, 0.2492, 0.25], ["Zr", "4c", 0, 0.9241, 0.25], ["Ti", "4c", 0, 0.5715, 0.25]], "relaxed_in": "r²SCAN", "starting_structure": "a calculated one from the Alexandria database"}, "ground_state": {"method": "r²SCAN", "program": "dft", "energy_above_hull_meV_per_atom": 53, "magnetic_order": "antiferromagnetic"}, "notes_on_the_results": {"notes": ["In the calculated order, spins are opposed in all of the Ti–Ti pairs at 2.96 Å and in all at 4.14 Å. The real crystal's pattern can be another.", "Spin–orbit coupling is added to the collinear state by second variation. In r²SCAN the spin moments within atomic spheres are Ti ±0.71 μB.", "The easiest direction is [1 −0.02 0]. Spins along [140] cost 0.0070 meV per magnetic atom more, and along c, the hardest, 0.0149. The barrier between the first two is K = 0.0177 MJ/m³, to within about 0.0017 from the k-points and how they are summed. The order has less symmetry than the crystal, and this is for the domain whose spins are reversed by the shortest step along [1 −1 0] and kept by that along [110].", "In meV per magnetic atom, the energy along [140] less that along [1 −0.02 0] is made of +0.0057 from spin–orbit coupling in second variation with smearing, −0.0001 from removing the smearing and +0.0014 from the dipolar fields between the atoms (without a sample's shape). Half the change in each element's spin–orbit energy is Mg −0.0001, Zr +0.0011, Ti +0.0043. That splits what two elements cause together equally between them, and would add up to the first part if second order were exact.", "Orbital moments are means over a site's atoms, projected on orthogonalised (Löwdin) atomic orbitals, in second variation, and positive where parallel to the atom's spin.", "The dipolar part is summed over the spin density of the run without spin–orbit coupling. It leaves out each atom's field on itself, taking an atom to be all the points that lie nearest to it. With touching spheres as the atoms, it would be +0.0017 meV per magnetic atom, in place of +0.0014.", "In its projected form, r²SCAN sees the spin density only along the direction that is being tested, so a tilt of the spins away from that direction has no exchange field.", "The finest k-mesh has 1,512 points. The directions' energies are summed on it by tetrahedra, which have no smearing but converge more slowly with the k-mesh. The density, the spin and orbital moments and the elements' shares have a Gaussian smearing of 0.1 eV. The PAW data and the cutoff, of 396 eV, are the defaults of the DFT code.", "The remaining notes are on the crystal's structure and ground state.", "Only some starts reach its moments, and DFT often gives such a metal moments that the real one lacks, so this one's may not be real."]}, "run_times": {"this_property": ["r²SCAN single point (12 atoms, 189 k-points, spin-polarised): 37 s on 8 vCPUs (Intel Xeon).", "NumPy and SciPy, dipolar sum over the spin density: 6 s on 8 vCPUs (Intel Xeon).", "r²SCAN single point with force-theorem magnetic anisotropy, continued from the converged state (12 atoms, 189 k-points, 1,512-point k-mesh for the non-self-consistent bands, spin-polarised): 8.3 min on 8 vCPUs (Intel Xeon).", "Together these used 72 vCPU-minutes."]}}